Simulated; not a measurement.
{"formula": "Sr3CaSn16", "space_group": "Imm2", "property": "Mössbauer parameters", "of": {"nucleus": "119Sn"}, "method": {"name": "r²SCAN", "program": "dft", "known_error": "In our tests its isomer shifts missed 27 measured ones by 0.12 mm/s on average, and its splittings were typically a quarter off, and too large for tin(II)."}, "notes": ["The parameters are for atoms at rest. Velocities are for the γ ray of 23.87 keV. The splitting has the sign of eQVzz, for the excited level's tabulated quadrupole moment Q of −132 mb (Stone, IAEA, INDC(NDS)-0833, 2021). A site's number counts its element's sites in the structure's order.", "The isomer shift is against CaSnO₃ or SnO₂, from the density at the nucleus by a straight line that is fitted to the measured shifts of 27 sites. How well it ranks similar crystals hasn't been tested.", "Spin–orbit coupling is left out, which can move the gradients at and beside Sn. In our tests it moved some heavy elements' by next to nothing, and Bi's in Bi₂Se₃ by over half.", "Where the asymmetry is near 1, the signs and Vzz's axis say little.", "The remaining notes are on the crystal's structure and ground state.", "r²SCAN puts grey tin, the reference for Sn, about 0.1 eV per atom too far below white tin, the metal (against the real difference in Mehl et al., arXiv:2010.07168). So a metal's formation energy can be about 0.1 eV too high for each Sn atom, as our fit to measured intermetallics also finds, with a wide scatter. That changes its energy above the hull only where elemental Sn is a competing phase."], "structure": {"cell": {"a": 4.618, "b": 14.166, "c": 17.497}, "sites": [["Sr", "2a", 0, 0, 0], ["Sr", "4d", 0, 0.25, 0.2239], ["Ca", "2b", 0, 0.5, 0.9997], ["Sn", "2a", 0, 0, 0.2028], ["Sn", "2b", 0, 0.5, 0.2014], ["Sn", "4d", 0, 0.1025, 0.8103], ["Sn", "4d", 0, 0.1184, 0.6095], ["Sn", "4d", 0, 0.1429, 0.4193], ["Sn", "4d", 0, 0.2533, 0.0242], ["Sn", "4d", 0, 0.3484, 0.4187], ["Sn", "4d", 0, 0.378, 0.6126], ["Sn", "4d", 0, 0.398, 0.811]], "relaxed_in": "r²SCAN", "starting_structure": "a calculated one from the Materials Project"}, "values": {"sites": {"Sn1": {"isomer_shift_mm_per_s": 2.62, "quadrupole_splitting_mm_per_s": 0.79, "Vzz_1e21_V_per_m2": -8.85, "asymmetry": 0.67, "Vzz_axis": "along b (towards a neighbouring Sr)"}, "Sn2": {"isomer_shift_mm_per_s": 2.64, "quadrupole_splitting_mm_per_s": 0.85, "Vzz_1e21_V_per_m2": -9.81, "asymmetry": 0.54, "Vzz_axis": "along b (towards a neighbouring Sr)"}, "Sn3": {"isomer_shift_mm_per_s": 2.4, "quadrupole_splitting_mm_per_s": 1.04, "Vzz_1e21_V_per_m2": -11.8, "asymmetry": 0.59, "Vzz_axis": "at 26° to its shortest bond (to Sn)"}, "Sn4": {"isomer_shift_mm_per_s": 2.65, "quadrupole_splitting_mm_per_s": -0.99, "Vzz_1e21_V_per_m2": 11.9, "asymmetry": 0.18, "Vzz_axis": "at 46° to its shortest bond (to Sn)"}, "Sn5": {"isomer_shift_mm_per_s": 2.35, "quadrupole_splitting_mm_per_s": 0.76, "Vzz_1e21_V_per_m2": 7.95, "asymmetry": 0.98}, "Sn6": {"isomer_shift_mm_per_s": 2.66, "quadrupole_splitting_mm_per_s": -0.66, "Vzz_1e21_V_per_m2": 7.31, "asymmetry": 0.78, "Vzz_axis": "along a"}, "Sn7": {"isomer_shift_mm_per_s": 2.36, "quadrupole_splitting_mm_per_s": 0.87, "Vzz_1e21_V_per_m2": -9.56, "asymmetry": 0.76, "Vzz_axis": "at 25° to its shortest bond (to Sn)"}, "Sn8": {"isomer_shift_mm_per_s": 2.67, "quadrupole_splitting_mm_per_s": -1.15, "Vzz_1e21_V_per_m2": 13.9, "asymmetry": 0.05, "Vzz_axis": "at 45° to its shortest bond (to Sn)"}, "Sn9": {"isomer_shift_mm_per_s": 2.4, "quadrupole_splitting_mm_per_s": 1.05, "Vzz_1e21_V_per_m2": -11.9, "asymmetry": 0.61, "Vzz_axis": "at 23° to its shortest bond (to Sn)"}}, "mean_isomer_shift_mm_per_s": 2.52}, "ground_state": {"method": "r²SCAN", "program": "dft", "energy_above_hull_meV_per_atom": 69, "magnetic_order": "none"}, "notes_on_the_results": {"notes": ["At Sn5 the asymmetry is so near 1 that the quadrupole splitting and Vzz have no sign.", "At Sn6, a coarser mesh of k-points changes the quadrupole splitting by 0.03 mm/s.", "By Löwdin's projections, Sn4's valence shell holds 1.58 s and 2.47 p electrons, of which the p orbital along the axis of Vzz holds 0.70 electrons, and the two across it 0.88 each on average; Sn8's valence shell holds 1.55 s and 2.43 p electrons, of which the p orbital along the axis of Vzz holds 0.68 electrons, and the two across it 0.87 each on average; Sn9's valence shell holds 1.48 s and 2.57 p electrons, of which the p orbital along the axis of Vzz holds 0.95 electrons, and the two across it 0.81 each on average. These counts move charge from anions to cations, so they compare only between sites with like neighbours, and to about 0.03 electron. In our tests an imbalance of under 0.2 electron followed the gradient poorly. In a few test crystals an s electron was worth about +3.6 mm/s of shift, and a p electron −0.4."]}, "run_times": {"this_property": ["r²SCAN single point with electric field gradients, 2 runs (20 atoms): 65 s (192 k-points) and 83 s (375 k-points) on 16 vCPUs (Intel Xeon).", "r²SCAN single point (20 atoms, 192 k-points): 94 s on 16 vCPUs (Intel Xeon).", "Together these used 65 vCPU-minutes."]}}